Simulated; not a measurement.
{"material": "amorphous SiO₂/largely crystalline HfO₂ with an oxide layer of 75% Ta and 25% Ca", "family": "dipole layers between amorphous silica and largely crystalline hafnia", "design": {"dopant": "Ca", "codopant": "Ta", "share": 75}, "added_cations_1e14_per_cm2": {"Ca": 1.81, "Ta": 5.44}, "method": "Learned potentials made this structure. NEP89 quenched the two films, and PET-MAD relaxed them, and then, with every mass set to 25 u, melted the middle of the stack at 5000 K, held it at 3200 K for 4.5 ps, cooled it to 1400 K in 9 ps and then to 100 K, and relaxed it. r²SCAN at 500 eV (PAW, Γ point, dipole correction) then relaxed it for up to 12 steps, towards 0.12 eV/Å. Atoms tagged 0 stayed where the potentials put them, and those tagged 2 moved as one body. The undoped stacks' and crystalline oxides' values were calculated beforehand in the DFT code, with the same PAW files. A threshold shift is the vacuum step of a blank, which is the same stack with a layer of HfO₂, less this stack's.", "check_against_measurements": "This method missed its check: for six elements, differences between mean shifts were 0.32 V off, where 0.25 was allowed and predicting no change gives 0.44. That supports a large change's direction, and not its size. The other quantities are unchecked. No measured shift was compared for Ca.", "limits": "There is no silicon channel, gate metal or fixed charge, and the layer was put at the interface by hand. The potentials have no explicit long-range electrostatics. PET-MAD's energies favour large dipoles more than r²SCAN's do, so it probably exaggerates differences between layers. The slab's free faces can set its gap. The melt's height is fixed by an assumed volume for each oxide, which the added thickness mostly repeats.", "note": "This is one small glass. Its step scatters from glass to glass by 0.6 to 1.2 V, depending on the layer, so only the mean of many is a prediction. A state's shares are as the DFT code divides it among the atoms, and another division would give other shares.", "zero_of_the_shifts": "The blank only adds HfO₂ to HfO₂, which should shift nothing, yet its vacuum step lies 0.26 ± 0.05 V from that of the stack with no layer, for an unknown cause. So the zero of these shifts is unsure by about that much, and those from the blank were mostly more negative than the measured ones.", "threshold_shift_of_all_cells_V": {"mean": -0.268, "standard_error": 0.07, "cells": 128, "mean_from_the_stack_with_no_layer": -0.003}, "r2SCAN": {"vacuum_step_hafnia_less_silica_eV": 0.025, "slab_gap_eV": 4.034, "highest_filled_state_shares": {"O": 0.95, "Si": 0.0, "Hf": 0.05, "Ta": 0.0, "Ca": 0.0}, "lowest_empty_state_shares": {"O": 0.33, "Si": 0.02, "Hf": 0.02, "Ta": 0.63, "Ca": 0.0}, "threshold_shift_V": -1.92, "largest_force_left_eV_per_angstrom": 0.064, "dopants": {"Ca": {"effective_coordination_number": 5.09, "oxygen_bond_angstrom": 2.353, "share_of_its_oxygens_on_Si": 0.55, "share_of_its_oxygens_on_Hf": 0.45}, "Ta": {"effective_coordination_number": 4.9, "oxygen_bond_angstrom": 1.918, "share_of_its_oxygens_on_Si": 0.48, "share_of_its_oxygens_on_Hf": 0.45}}, "Si_O_Si_bridges": 39, "oxygens_on_one_Si": 18, "O_O_bonds": 0}, "structure_from_the_learned_potentials": {"cell_angstrom": [10.5, 10.5, 30.0], "elements": "O O O O Si Si O Si Si Si Si O O Si O O O O Si O O O Si O O O Si Si O Si Si Si Si O O O O Si O O O Si O Si O O O O Si O O O O O O Si Si O Si O O O O O Si O O O O Si O O Hf O O O O O O O O O O O O O O Hf O Hf O Hf O O Hf O O O O O Hf Hf O Hf O O O O O Hf O Hf Hf Hf O Hf O Hf O Hf O O O O O O Hf Hf Hf O Hf O O O Hf Hf Hf O O O O Hf Hf O O O O O O O O Ta O O Ta O Ta Ta Ca Ta Ca Ta O O O O O O O", "tags": "1110011010111111010010010010010001010111011110111000001101001110101001011121111211222112221122121211212122222221122212121212111222121121211211121111111111111111111111111", "positions_angstrom": [[1.146, 3.464, 11.018], [5.931, 6.995, 14.053], [8.46, 6.993, 14.248], [1.158, 9.436, 7.548], [10.282, 9.322, 8.354], [4.046, 5.571, 16.562], [2.89, 2.58, 17.882], [3.871, 9.848, 6.862], [1.967, 3.459, 12.426], [7.702, 5.45, 6.814], [3.423, 0.399, 9.592], [3.745, 6.798, 10.798], [1.349, 6.015, 11.213], [6.082, 7.822, 12.634], [7.814, 4.271, 14.948], [8.842, 2.655, 13.118], [6.388, 6.367, 6.615], [2.636, 1.948, 12.459], [8.786, 3.986, 9.207], [4.925, 8.612, 6.692], [10.182, 4.787, 9.389], [4.45, 1.598, 9.184], [5.206, 7.167, 7.375], [1.211, 10.115, 12.149], [5.641, 7.363, 8.94], [8.546, 9.056, 5.774], [2.822, 6.112, 11.939], [4.771, 2.083, 7.671], [7.656, 3.997, 6.08], [1.094, 4.829, 10.118], [1.164, 9.407, 5.936], [3.706, 4.853, 8.271], [9.131, 0.048, 6.177], [4.88, 4.92, 9.5], [3.899, 6.18, 7.335], [8.258, 3.362, 10.571], [9.299, 10.493, 7.807], [7.683, 2.85, 12.033], [9.201, 10.439, 12.141], [2.998, 4.607, 15.751], [9.624, 7.906, 7.894], [10.321, 9.417, 11.611], [2.926, 6.763, 13.371], [7.686, 0.053, 12.706], [3.773, 0.04, 11.146], [0.422, 7.996, 5.528], [1.946, 0.985, 9.979], [6.254, 6.756, 11.385], [5.199, 6.443, 10.196], [3.931, 3.467, 7.439], [6.352, 2.299, 7.538], [4.395, 0.877, 6.628], [0.125, 0.099, 5.471], [2.744, 9.601, 5.678], [7.155, 9.029, 12.507], [2.276, 0.632, 11.576], [9.46, 7.758, 6.258], [7.516, 0.488, 14.301], [7.792, 2.586, 6.885], [8.871, 6.288, 6.038], [6.411, 3.736, 12.35], [7.023, 1.275, 11.823], [10.296, 3.702, 15.935], [8.246, 1.367, 5.895], [3.502, 1.26, 17.194], [8.867, 2.793, 8.096], [1.279, 3.853, 13.763], [2.251, 5.004, 8.969], [7.91, 5.144, 8.42], [9.938, 7.531, 13.926], [3.472, 9.816, 8.45], [10.392, 9.31, 9.982], [9.583, 4.212, 20.36], [6.041, 7.835, 18.837], [1.456, 9.509, 24.526], [2.408, 9.255, 14.463], [2.385, 4.338, 19.784], [8.629, 0.67, 18.919], [5.692, 5.843, 20.283], [6.698, 6.011, 24.529], [3.166, 9.632, 20.823], [1.094, 5.903, 17.13], [1.77, 7.759, 22.71], [9.513, 9.514, 24.477], [9.51, 6.018, 24.484], [6.088, 0.686, 18.943], [8.322, 2.455, 20.766], [5.551, 0.762, 24.098], [4.3, 4.269, 22.516], [8.142, 6.015, 23.007], [8.602, 7.838, 18.937], [4.604, 7.748, 20.343], [4.3, 0.762, 22.511], [7.026, 4.264, 22.714], [7.291, 6.215, 19.0], [7.025, 0.763, 22.713], [3.217, 6.236, 20.892], [4.256, 6.021, 24.474], [7.914, 6.378, 16.945], [0.458, 9.476, 20.711], [5.554, 4.263, 24.101], [4.55, 0.703, 20.319], [7.024, 7.763, 22.716], [4.331, 4.344, 20.355], [1.774, 0.762, 22.709], [9.553, 0.763, 22.523], [9.512, 2.513, 24.478], [6.699, 9.513, 24.529], [1.771, 4.265, 22.704], [2.888, 9.511, 22.993], [4.257, 9.514, 24.466], [9.869, 0.724, 20.487], [1.858, 9.469, 19.168], [0.308, 0.761, 24.104], [9.552, 4.265, 22.524], [5.55, 7.762, 24.102], [0.922, 9.532, 17.191], [0.308, 4.262, 24.105], [0.375, 2.547, 20.926], [0.306, 7.76, 24.108], [0.967, 0.845, 19.108], [1.455, 6.008, 24.528], [8.429, 9.507, 20.909], [1.455, 2.515, 24.52], [8.0, 4.27, 18.879], [5.585, 2.882, 19.826], [7.349, 2.297, 18.848], [2.891, 6.013, 22.996], [8.14, 9.513, 23.005], [4.258, 2.514, 24.465], [8.898, 2.507, 15.13], [6.699, 2.513, 24.525], [5.698, 9.5, 20.699], [0.7, 7.794, 18.925], [8.143, 2.513, 23.004], [9.884, 7.698, 20.486], [2.89, 2.514, 22.991], [3.857, 5.425, 18.162], [4.984, 1.371, 16.564], [9.553, 7.76, 22.523], [8.375, 6.049, 20.812], [1.996, 6.188, 19.0], [7.206, 9.509, 19.228], [4.3, 7.761, 22.513], [4.656, 8.57, 12.684], [3.522, 0.214, 18.49], [0.358, 5.857, 20.379], [3.193, 7.893, 18.909], [5.576, 5.264, 16.167], [3.178, 2.281, 20.789], [0.406, 6.342, 14.476], [7.171, 5.907, 15.295], [10.173, 7.997, 12.377], [10.245, 8.776, 14.92], [3.913, 8.188, 14.434], [5.174, 9.528, 15.187], [1.117, 4.9, 15.481], [6.431, 0.252, 15.949], [4.832, 2.858, 11.344], [1.581, 2.676, 19.336], [9.921, 7.674, 17.017], [1.046, 10.218, 15.503], [2.495, 0.855, 16.012], [7.268, 9.597, 17.058], [7.585, 1.901, 16.629], [3.764, 7.096, 15.997], [0.129, 3.636, 18.689], [10.309, 1.039, 15.133], [3.248, 4.473, 12.081]]}, "structure_after_r2SCAN": {"cell_angstrom": [10.5, 10.5, 30.0], "elements": "O O O O Si Si O Si Si Si Si O O Si O O O O Si O O O Si O O O Si Si O Si Si Si Si O O O O Si O O O Si O Si O O O O Si O O O O O O Si Si O Si O O O O O Si O O O O Si O O Hf O O O O O O O O O O O O O O Hf O Hf O Hf O O Hf O O O O O Hf Hf O Hf O O O O O Hf O Hf Hf Hf O Hf O Hf O Hf O O O O O O Hf Hf Hf O Hf O O O Hf Hf Hf O O O O Hf Hf O O O O O O O O Ta O O Ta O Ta Ta Ca Ta Ca Ta O O O O O O O", "tags": "1110011010111111010010010010010001010111011110111000001101001110101001011121111211222112221122121211212122222221122212121212111222121121211211121111111111111111111111111", "positions_angstrom": [[1.131, 3.449, 10.961], [5.821, 7.084, 13.999], [8.329, 7.036, 14.087], [1.158, 9.436, 7.548], [10.282, 9.322, 8.354], [3.956, 5.632, 16.437], [2.706, 2.707, 17.696], [3.871, 9.848, 6.862], [1.912, 3.468, 12.388], [7.702, 5.45, 6.814], [3.402, 0.412, 9.581], [3.734, 6.756, 10.769], [1.329, 6.006, 11.191], [6.015, 7.874, 12.569], [7.791, 4.347, 14.859], [8.768, 2.689, 13.064], [6.388, 6.367, 6.615], [2.57, 1.953, 12.445], [8.786, 3.986, 9.207], [4.925, 8.612, 6.692], [10.178, 4.791, 9.356], [4.45, 1.598, 9.184], [5.206, 7.167, 7.375], [1.094, 10.194, 12.129], [5.641, 7.363, 8.94], [8.546, 9.056, 5.774], [2.803, 6.094, 11.918], [4.771, 2.083, 7.671], [7.656, 3.997, 6.08], [1.083, 4.828, 10.094], [1.164, 9.407, 5.936], [3.706, 4.853, 8.271], [9.131, 0.048, 6.177], [4.895, 4.918, 9.462], [3.899, 6.18, 7.335], [8.234, 3.389, 10.555], [9.299, 10.493, 7.807], [7.614, 2.92, 11.998], [9.085, 10.511, 12.033], [2.899, 4.696, 15.61], [9.624, 7.906, 7.894], [10.221, 9.478, 11.57], [2.884, 6.774, 13.332], [7.578, 0.122, 12.628], [3.714, 0.078, 11.148], [0.422, 7.996, 5.528], [1.912, 0.989, 9.929], [6.244, 6.768, 11.366], [5.197, 6.42, 10.184], [3.931, 3.467, 7.439], [6.352, 2.299, 7.538], [4.395, 0.877, 6.628], [0.125, 0.099, 5.471], [2.744, 9.601, 5.678], [7.053, 9.107, 12.406], [2.197, 0.657, 11.542], [9.46, 7.758, 6.258], [7.382, 0.562, 14.205], [7.792, 2.586, 6.885], [8.871, 6.288, 6.038], [6.345, 3.816, 12.29], [6.898, 1.355, 11.762], [10.256, 3.714, 15.881], [8.246, 1.367, 5.895], [3.349, 1.392, 17.022], [8.867, 2.793, 8.096], [1.154, 3.873, 13.676], [2.251, 5.004, 8.969], [7.91, 5.144, 8.42], [9.819, 7.554, 13.81], [3.472, 9.816, 8.45], [10.382, 9.344, 9.961], [9.416, 4.342, 20.208], [5.883, 7.954, 18.706], [1.282, 9.642, 24.366], [2.309, 9.281, 14.344], [2.213, 4.462, 19.617], [8.47, 0.795, 18.774], [5.521, 5.95, 20.132], [6.525, 6.143, 24.368], [3.012, 9.76, 20.659], [0.971, 6.03, 16.968], [1.597, 7.891, 22.549], [9.34, 9.646, 24.316], [9.337, 6.15, 24.323], [5.925, 0.801, 18.73], [8.157, 2.573, 20.61], [5.378, 0.894, 23.937], [4.127, 4.401, 22.356], [7.969, 6.147, 22.846], [8.443, 7.96, 18.787], [4.44, 7.884, 20.195], [4.127, 0.894, 22.35], [6.853, 4.396, 22.553], [7.12, 6.331, 18.879], [6.852, 0.895, 22.552], [3.055, 6.358, 20.72], [4.083, 6.154, 24.314], [7.773, 6.485, 16.813], [0.303, 9.602, 20.556], [5.381, 4.395, 23.94], [4.4, 0.846, 20.152], [6.851, 7.895, 22.555], [4.155, 4.459, 20.195], [1.6, 0.894, 22.548], [9.379, 0.895, 22.362], [9.339, 2.645, 24.317], [6.526, 9.645, 24.368], [1.598, 4.397, 22.543], [2.715, 9.643, 22.832], [4.084, 9.646, 24.305], [9.714, 0.846, 20.338], [1.708, 9.599, 19.025], [0.135, 0.893, 23.943], [9.378, 4.397, 22.363], [5.377, 7.894, 23.941], [0.801, 9.628, 17.039], [0.135, 4.394, 23.944], [0.208, 2.685, 20.769], [0.132, 7.892, 23.947], [0.8, 0.967, 18.953], [1.281, 6.14, 24.367], [8.274, 9.631, 20.748], [1.282, 2.647, 24.36], [7.803, 4.389, 18.74], [5.404, 2.946, 19.738], [7.183, 2.413, 18.732], [2.718, 6.145, 22.835], [7.967, 9.645, 22.844], [4.085, 2.646, 24.304], [8.83, 2.572, 15.074], [6.526, 2.645, 24.364], [5.536, 9.65, 20.531], [0.553, 7.917, 18.782], [7.969, 2.645, 22.843], [9.722, 7.83, 20.337], [2.716, 2.646, 22.83], [3.743, 5.51, 18.033], [4.835, 1.528, 16.392], [9.38, 7.892, 22.362], [8.206, 6.181, 20.657], [1.852, 6.319, 18.855], [7.049, 9.629, 19.078], [4.127, 7.893, 22.352], [4.577, 8.601, 12.572], [3.368, 0.345, 18.314], [0.187, 5.981, 20.208], [3.045, 8.016, 18.749], [5.474, 5.25, 16.037], [2.988, 2.402, 20.619], [0.281, 6.349, 14.306], [7.062, 5.951, 15.187], [10.061, 8.035, 12.266], [10.128, 8.81, 14.785], [3.849, 8.26, 14.345], [5.049, 9.646, 15.07], [1.016, 4.961, 15.376], [6.303, 0.375, 15.86], [4.789, 2.693, 11.499], [1.41, 2.799, 19.179], [9.764, 7.796, 16.904], [0.944, 10.276, 15.35], [2.373, 0.949, 15.821], [7.152, 9.684, 16.915], [7.467, 1.993, 16.509], [3.725, 7.173, 15.905], [-0.052, 3.767, 18.543], [10.185, 1.072, 14.971], [3.218, 4.454, 12.071]]}, "run_times": ["melt and quench of 2 cells with the learned potential PET-MAD, 64 runs (169 atoms): 2,121 to 4,996 s each on 4 vCPUs (AMD EPYC, Intel Xeon).", "r²SCAN relaxation, 128 runs (169 atoms): 104 to 1,045 s each on 16 vCPUs (AMD EPYC, Intel Xeon).", "HSE06 single point, 4 runs (169 atoms): 406 to 755 s each on 16 vCPUs (AMD EPYC)."]}